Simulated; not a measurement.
{"formula": "CsCdInBr4", "space_group": "P2_1/m", "property": "Bader charges", "method": {"name": "r²SCAN+rVV10, with Bader's analysis of the density", "program": "our DFT code", "known_error": "In our tests on over 100 crystals, our DFT code's and VASP's mean charges of an element differed by 0.01 e in the median, and by about 0.3 e at most, in perchlorates, where our DFT code's match a calculation with all the electrons."}, "notes": ["A Bader charge is not an oxidation state: in a salt it's usually smaller, and in an alloy it also counts how the atoms share the space.", "Our own script averages the atoms' charges, and gives any maximum of the density on a bond between two like atoms of a non-metal or metalloid to those atoms.", "The remaining notes are on the crystal's structure and ground state.", "The gap of a halide in r²SCAN+rVV10 is typically 25 to 35% too narrow, by our tests."], "caution": "The crystal's structure or ground state is in some doubt; see the notes after the results.", "values": {"mean_charges_e": {"Cs": 0.86, "Cd": 1.0, "In": 0.71, "Br": -0.64}, "mean_basin_volumes_Å3": {"Cs": 39.5, "Cd": 19.9, "In": 31.9, "Br": 39.3}}, "structure": {"cell": {"a": 6.473, "b": 7.702, "c": 11.022, "beta": 115.22}, "sites": [["Cs", "2e", 0.1957, 0.25, 0.4198], ["Cd", "2e", 0.6997, 0.25, 0.8034], ["In", "2e", 0.3702, 0.25, 1.0177], ["Br", "2e", 0.8571, 0.25, 0.6255], ["Br", "2e", 0.9231, 0.25, 0.0629], ["Br", "4f", 0.5719, 0.0204, 0.2634]], "relaxed_in": "r²SCAN+rVV10", "starting_structure": "a calculated one from the Alexandria database"}, "ground_state": {"method": "r²SCAN+rVV10", "program": "our DFT code", "energy_above_hull_meV_per_atom": 52, "magnetic_order": "none"}, "notes_on_the_results": {"notes": ["The remaining notes are on the crystal's structure and ground state.", "The crystal's relaxation moved far from the starting structure."]}, "run_times": {"this_property": ["Our DFT code, r²SCAN+rVV10 single point with Bader charges (14 atoms, 90 k-points): 21 s on 16 vCPUs (Intel Xeon)."]}}